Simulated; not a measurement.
{"formula": "RbSr2F6", "space_group": "Fmmm", "property": "electric field gradients and quadrupole couplings", "method": {"name": "r²SCAN", "program": "dft", "known_error": "In our tests on 74 crystals, none a known magnet or with a U, 83 quadrupole couplings lay typically 10% from the measured ones, but small ones can be far off, and in four salts with nearly degenerate d orbitals Fe's Mössbauer splittings were mostly 1.6 to 3 times too large."}, "notes": ["The gradients are for atoms at rest. Vzz is the tensor's principal value of largest size. A coupling is the size of eQVzz/h, for the isotope's tabulated quadrupole moment Q (Stone, IAEA, INDC(NDS)-0833, 2021). A site's number counts its element's sites in the structure's order.", "The gradients are those of the magnetic state, whose order, uneven filling of the orbitals or slight distortion can give a site a gradient or an asymmetry that the structure's symmetry forbids. Where it makes a site's atoms differ, the largest is given. An NQR line leaves out the hyperfine field of that order, which would split it.", "The remaining notes are on the crystal's structure and ground state.", "r²SCAN can give a metal moments that are too large, or that the real one lacks, and can choose the wrong order."], "caution": "Some of these results are doubtful; see the notes after them.", "values": {"sites": {"Rb": {"Vzz_1e21_V_per_m2": -6.99, "asymmetry": 0.31, "Vzz_axis": "along c", "isotope": "87Rb", "quadrupole_coupling_size_MHz": 22.6, "highest_NQR_line_MHz": 11.5}, "Sr": {"Vzz_1e21_V_per_m2": 2.21, "asymmetry": 0.97, "isotope": "87Sr", "quadrupole_coupling_size_MHz": 16.3, "highest_NQR_line_MHz": 2.49}, "F1": {"Vzz_1e21_V_per_m2": -1.25, "asymmetry": 0.9}, "F2": {"Vzz_1e21_V_per_m2": 12.5, "asymmetry": 0.01}}}, "structure": {"cell": {"a": 5.508, "b": 6.051, "c": 19.339}, "sites": [["Rb", "4a", 0, 0, 0], ["Sr", "8i", 0, 0, 0.325], ["F", "8f", 0.25, 0.25, 0.25], ["F", "16j", 0.25, 0.25, 0.1006]], "relaxed_in": "r²SCAN", "starting_structure": "a calculated one from the Alexandria database"}, "ground_state": {"method": "r²SCAN", "program": "dft", "energy_above_hull_meV_per_atom": 85, "magnetic_order": "ferromagnetic", "kind_of_order_is_decided_in_this_method": false}, "notes_on_the_results": {"notes": ["At Sr, F1 and F2, a coarser mesh of k-points may change the gradient by up to a quarter, or by 0.04 × 10²¹ V/m² where it is small.", "Where the asymmetry is near 1, Vzz's sign and axis say little.", "The remaining notes are on the crystal's structure and ground state.", "The crystal's relaxation began in space group I4/mmm with 9 atoms in the primitive cell, and didn't keep that symmetry.", "The magnetic order is undecided, since the lowest states are too close to rank with confidence.", "The crystal's carriers and moments are those of holes in its anions' p bands. A functional without exact exchange spreads such holes too far, and so can a hybrid on the same symmetric structure. A real crystal would probably trap them, on single anions or in bonds between two, and not be a magnetic metal."]}, "run_times": {"this_property": ["r²SCAN single point with electric field gradients, 2 runs (18 atoms, spin-polarised): 54 s (280 k-points) and 2.0 min (576 k-points) on 16 vCPUs (Intel Xeon)."]}}